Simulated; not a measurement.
{"formula": "RhZn3", "space_group": "Pm-3m", "property": "electric field gradients and quadrupole couplings", "method": {"name": "r²SCAN", "program": "dft", "known_error": "In our tests on 74 crystals, 83 quadrupole couplings of various elements lay typically 10% from the measured ones, and within 25% four times in five, though small ones can be far off."}, "notes": ["The gradients are for atoms at rest. Vzz is the tensor's principal value of largest size. A coupling is the size of eQVzz/h, for the isotope's tabulated quadrupole moment Q (Stone, IAEA, INDC(NDS)-0833, 2021)."], "caution": "The crystal's structure or ground state is in some doubt; see the notes after the results.", "structure": {"cell": {"a": 3.774}, "sites": [["Rh", "1a", 0, 0, 0], ["Zn", "3c", 0, 0.5, 0.5]], "relaxed_in": "r²SCAN", "starting_structure": "a calculated one from the Alexandria database"}, "values": {"sites": {"Rh": {"Vzz_1e21_V_per_m2": 0.0}, "Zn": {"Vzz_1e21_V_per_m2": 4.16, "asymmetry": 0.0, "Vzz_axis": "along ⟨100⟩", "isotope": "67Zn", "quadrupole_coupling_size_MHz": 12.3, "highest_NQR_line_MHz": 3.68}}}, "ground_state": {"method": "r²SCAN", "program": "dft", "energy_above_hull_meV_per_atom": 25, "magnetic_order": "none"}, "notes_on_the_results": {"notes": ["Among the atoms of Zn, Vzz lies along 3 different directions.", "The remaining notes are on the crystal's structure and ground state.", "The crystal lies 25 meV per atom above another structure of this formula, one from Alexandria in space group I4/mmm."]}, "run_times": {"this_property": ["r²SCAN single point with electric field gradients, 2 runs (4 atoms): 16 s (6,750 k-points) and 20 s (19,652 k-points) on 4 vCPUs (Intel Xeon)."]}}